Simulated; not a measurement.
{"formula": "C2H3AgN4", "space_group": "C2/c", "property": "Seebeck coefficient against doping and temperature", "of": {"carriers": "holes"}, "method": {"name": "Boltzmann equation at a constant relaxation time, on HSE06's bands with spin–orbit coupling, as our own script fitted them to its levels and r²SCAN's", "program": "The DFT code and BoltzTraP2 26.3.1", "known_error": "In our only tests with gaps over 1 eV in r²SCAN, on three oxides and TiCoSb, whose gaps reach 2.2 eV, it fell short of all 14 measured coefficients, typically by a third."}, "notes": ["BoltzTraP2 interpolated the bands from 147 k-points that symmetry leaves distinct, and misses further points near the edges by about 1 meV.", "Each mass is that of one parabolic band with as many holes and the same conductivity or Seebeck coefficient.", "While one sign of carrier conducts, the coefficient depends on how the relaxation time changes with energy, and not on its length. The second set of values has scattering in proportion to the density of states, which in doped crystals missed measurements by more, nearly always falling short, and sometimes had the wrong sign.", "The highest power factor is sought among the dopings of 10¹⁷ to 10²¹ per cm³ that give the coefficient the carriers' own sign, and leave the Fermi level within 0.5 eV of the gap.", "Doping only moves the Fermi level in the static crystal's bands, which is crude at 10²¹ per cm³. Phonon drag and polarons are left out, and whether the crystal can be so doped or so heated isn't calculated.", "The remaining notes are on the crystal's structure and ground state.", "Another structure of this formula may hold other molecules, as an isomer does, and then isn't a form of the same compound.", "The gap in r²SCAN+rVV10 is typically 20 to 30% too narrow, by our tests."], "caution": "Some of these results are doubtful; see the notes after them.", "structure": {"cell": {"a": 9.463, "b": 11.384, "c": 7.483, "beta": 96.68}, "sites": [["Ag", "8f", 0.1222, 0.1191, 0.1268], ["C", "8f", 0.0681, 0.3727, 0.5467], ["C", "8f", 0.1227, 0.2594, 0.6218], ["N", "8f", 0.0737, 0.1545, 0.565], ["N", "8f", 0.1475, 0.0759, 0.6723], ["N", "8f", 0.2249, 0.246, 0.7596], ["N", "8f", 0.2376, 0.1299, 0.7894], ["H", "8f", 0.0404, 0.3871, 0.9216], ["H", "8f", 0.0633, 0.3726, 0.4004], ["H", "8f", 0.1356, 0.4451, 0.6007]], "relaxed_in": "r²SCAN+rVV10", "starting_structure": "a measured one from the Crystallography Open Database"}, "values": {"net_doping_per_cm3": [1e+18, 1e+19, 1e+20, 1e+21], "seebeck_coefficient_microvolt_per_K": {"300 K": [724, 525, 327, 127], "600 K": [765, 567, 368, 166], "900 K": [792, 593, 395, 194]}, "seebeck_coefficient_with_scattering_by_density_of_states_microvolt_per_K": {"300 K": [702, 503, 306, 112], "600 K": [750, 551, 353, 151], "900 K": [778, 580, 381, 180]}, "seebeck_coefficient_by_axis_microvolt_per_K": {"best conducting": {"300 K": [724, 526, 328, 125], "600 K": [758, 560, 361, 156], "900 K": [781, 582, 384, 181]}, "second": {"300 K": [718, 520, 322, 128], "600 K": [774, 576, 377, 179], "900 K": [805, 607, 408, 210]}, "third": {"300 K": [789, 591, 392, 191], "600 K": [828, 630, 431, 228], "900 K": [851, 653, 454, 254]}}, "conductivity_over_relaxation_time_1e18_per_ohm_m_s": {"300 K": [0.0078, 0.078, 0.77, 6.8], "600 K": [0.0052, 0.052, 0.52, 4.6], "900 K": [0.0036, 0.036, 0.36, 3.2]}, "conductivity_over_relaxation_time_by_axis_1e18_per_ohm_m_s": {"best conducting": {"300 K": [0.015, 0.15, 1.5, 14], "600 K": [0.01, 0.1, 0.99, 8.7], "900 K": [0.0067, 0.067, 0.66, 5.9]}, "second": {"300 K": [0.0076, 0.076, 0.74, 6.4], "600 K": [0.0052, 0.051, 0.51, 4.6], "900 K": [0.0038, 0.038, 0.38, 3.4]}, "third": {"300 K": [0.00037, 0.0037, 0.038, 0.43], "600 K": [0.00042, 0.0042, 0.043, 0.43], "900 K": [0.00039, 0.0039, 0.039, 0.39]}}, "fermi_level_below_the_valence_band_top_eV": {"300 K": [-0.17, -0.11, -0.05, 0.03], "600 K": [-0.38, -0.26, -0.14, -0.01], "900 K": [-0.61, -0.43, -0.25, -0.06]}, "conductivity_mass_in_electron_masses": {"300 K": [3.6, 3.6, 3.7, 4.1], "600 K": [5.4, 5.4, 5.5, 6.2], "900 K": [7.8, 7.8, 7.8, 8.7]}, "seebeck_mass_in_electron_masses": {"300 K": [5.9, 5.9, 5.8, 4.9], "600 K": [4.1, 4.1, 4.0, 3.5], "900 K": [3.4, 3.4, 3.3, 3.0]}, "highest_power_factor_over_relaxation_time_1e10_W_per_m_K2_s": {"300 K": 13, "600 K": 13, "900 K": 12}, "doping_at_that_power_factor_per_cm3": {"300 K": 5e+20, "600 K": 7e+20, "900 K": 9e+20}, "seebeck_coefficient_at_that_power_factor_microvolt_per_K": {"300 K": 188, "600 K": 197, "900 K": 201}, "gap_of_these_bands_eV": 4.85}, "ground_state": {"method": "r²SCAN+rVV10", "program": "dft", "energy_above_hull_meV_per_atom": 287, "magnetic_order": "none"}, "notes_on_the_results": {"notes": ["The bands are r²SCAN's, corrected by a fit to HSE06's own levels at 36 k-points. Near the edges the fit misses a point that is left out of it by about 6 meV, on average.", "The bands have a gap of 4.85 eV, against a gap of 3.53 eV in r²SCAN with spin–orbit coupling.", "Within 0.3 eV of their top, the valence bands have maxima at the zone-boundary point k = (0, 1, 0) (one valley), at the zone-boundary point k = (0.5, 0.5, 0) (2 valleys, 0.23 eV lower) and at a point near k = (0, 0.47, 0.5) (2 valleys, 0.30 eV lower). Here k is in the reciprocal axes of the conventional cell. Valleys with a barrier of under 15 meV between them count as one.", "The values without an axis are for grains of all orientations side by side. In so low a symmetry the axes are the conductivity's principal ones, which are found anew at each doping and temperature. It can conduct under 5% as well along the third as it does at best, so the coefficient there is of little use.", "The remaining notes are on the crystal's structure and ground state.", "The crystal's strongest bonds, judged by their lengths, formed layers before its relaxation, and now form a three-dimensional network.", "Another structure of this formula, in space group C2/c too but with its atoms arranged differently, lies 73 meV per atom below the crystal."]}, "run_times": {"this_property": ["r²SCAN single point (40 atoms, 3×3×3 k-mesh): 19 s on 4 vCPUs (AMD EPYC).", "r²SCAN single point (40 atoms, 96 k-points): 11 s on 16 vCPUs (AMD EPYC).", "r²SCAN single point with band energies, 2 runs (40 atoms, 3×3×3 k-mesh): 12 s (bands at 74 k-points) and 13 s (bands at 31 k-points) on 16 vCPUs (AMD EPYC).", "r²SCAN+SOC single point with band energies, 5 runs (40 atoms, 3×3×3 k-mesh): from 15 s (bands at 16 k-points) to 2.5 min (bands at 69 k-points) on 16 vCPUs, summing to 5.9 min.", "Gaussian-process model of a hybrid's correction to the bands, 3 runs: 2 s each on 4 vCPUs (AMD EPYC), summing to 6 s.", "HSE06+SOC single point with band energies, 4 runs (40 atoms, 12 k-points, light settings): from 2.3 min (bands at 9 k-points) to 4.5 min (bands at 6 k-points) on 32 vCPUs (Intel Xeon), summing to 12 min.", "BoltzTraP2, band interpolation and Boltzmann transport (40 atoms, 20 bands, 147 irreducible k-points): 6 s on 4 vCPUs (AMD EPYC).", "BoltzTraP2, band interpolation and search for valleys (40 atoms, 20 bands, 147 irreducible k-points): 3 s on 4 vCPUs (AMD EPYC).", "Together these used 8.3 vCPU-hours."]}}